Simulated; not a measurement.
{"formula": "Cs2TlCl5", "space_group": "Pnma", "property": "refractive index and optical absorption", "method": {"name": "r²SCAN+rVV10 by independent particles, moved to HSE06's gap, without excitons, local fields, phonons or spin–orbit coupling", "program": "dft", "known_error": "In our tests on 54 crystals with direct gaps over 1.2 eV, it missed the refractive index measured below the gap by 3% on average, while Abbe numbers were about a quarter too high, and absorption near the edge was often only half the measured."}, "notes": ["If p, d or f levels of Tl form a band edge, spin–orbit coupling mixes them, which can brighten a weak or forbidden transition, though not one that parity forbids.", "The onsets share the error of HSE06's gap. In our tests on 150 semiconductors to which it gave 1 to 4 eV, HSE06 missed the measured gap by 0.3 eV on average, and was up to about 1 eV too narrow in ionic ones.", "The remaining notes are on the crystal's structure and ground state.", "The gap of a halide in r²SCAN+rVV10 is typically 25 to 35% too narrow, by our tests."], "values": {"refractive_index_at_long_wavelengths": 1.82, "electronic_permittivity": 3.32, "refractive_index_at_589_nm": 1.89, "refractive_index_at_589_nm_by_polarisation": {"along a": 1.88, "along b": 1.88, "along c": 1.9}, "birefringence_at_long_wavelengths": 0.016, "birefringence_at_589_nm": 0.017, "abbe_number": 15, "onset_of_direct_absorption_at_1_per_μm_eV": 3.17, "onset_above_band_gap_eV": 0.18, "onset_of_direct_absorption_at_10_per_μm_eV": 3.5, "direct_absorption_at_589_nm_per_μm": 0, "efficiency_of_an_ideal_solar_cell_0.5_μm_thick_by_direct_absorption_percent": 3.0}, "structure": {"cell": {"a": 9.239, "b": 7.426, "c": 14.923}, "sites": [["Cs", "4c", 0.0319, 0.25, 0.2026], ["Cs", "4c", 0.3245, 0.25, 0.9211], ["Tl", "4c", 0.3107, 0.25, 0.5706], ["Cl", "4a", 0, 0, 0], ["Cl", "4c", 0.1978, 0.25, 0.4144], ["Cl", "4c", 0.4777, 0.25, 0.7033], ["Cl", "8d", 0.1537, 0.5096, 0.6246]], "relaxed_in": "r²SCAN+rVV10", "starting_structure": "a measured one from the Crystallography Open Database"}, "ground_state": {"method": "r²SCAN+rVV10", "program": "dft", "energy_above_hull_meV_per_atom": 0, "magnetic_order": "none"}, "notes_on_the_results": {"notes": ["Every transition is moved up by 0.78 eV, which makes the least direct gap 3.05 eV, as in HSE06. The band gap in HSE06 is 2.99 eV, and without phonons nothing is absorbed between the two.", "The transition across r²SCAN+rVV10's least direct gap, at Γ, is weak: its Kane energy 2|p|²/m is 0.15 eV, as a mean over polarisations (0.00 along a, 0.44 along b and 0.00 along c). That is summed over the 2 transitions within about 0.03 eV of the lowest. The first transition at that point whose mean Kane energy is 1 eV or more lies 0.35 eV higher.", "The polarisations' onsets lie close together: their spread, from where one reaches 1 per μm to where all do, is 0.07 eV.", "Up to 10 eV, the mean ε₂, smoothed by 0.1 eV, has 5 peaks, of which the lowest in energy and the most prominent are 1.4 at 3.7 eV, 1.5 at 4.6 eV, 3.3 at 5.8 eV and 1.7 at 6.5 eV.", "Sunlight (AM1.5G) offers 1.9 mA/cm² above the band gap of 2.99 eV, of which a film 500 nm thick on a mirror, with no reflection at its front, absorbs 1.2 by direct transitions. With only the radiative loss of a perfect absorber with that gap, a film's efficiency would be 3.0%."]}, "run_times": {"this_property": ["HSE06 single point with band energies (32 atoms, 4 k-points, bands at 7 k-points): 32 s on 32 vCPUs (AMD EPYC).", "r²SCAN+rVV10 single point with independent-particle optics (32 atoms, 16 k-points, 308 bands, k·p interpolation between the k-points): 62 s on 16 vCPUs (AMD EPYC).", "r²SCAN+rVV10 single point with independent-particle optics (32 atoms, 16 k-points, 1 k-point for the optics, 62 empty bands): 36 s on 16 vCPUs (AMD EPYC).", "Together these used 43 vCPU-minutes."]}}